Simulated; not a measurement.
{"formula": "YAgTe2", "space_group": "P-42_1m", "property": "point defect", "of": {"defect": "Ag on Y's site"}, "method": {"name": "HSE06 supercell at one k-point, with the atoms held where r²SCAN+rVV10 left them after a search in PBEsol, and corrected for its size", "program": "VASP 6.6.1, with our DFT code for the band gap and the permittivities, and pydefect 0.10.1 for the correction", "known_error": "This sort of defect wasn't checked systematically, but donors' levels deeper than 0.1 eV were 0.3 eV from measured ones on average, and anion vacancies' 0.5 eV."}, "notes": ["Charges from 0 to −4 were calculated, in a supercell of 48 atoms whose images lie 10.1 Å apart. There, at one mean-value k-point, away from Γ, VASP relaxed 18 defect structures with PBEsol, and then, with r²SCAN+rVV10, the best at each charge that the defect held. A relaxation stops, often at its first step in the second functional, once it is predicted to gain under 4 meV more in the first or 8 meV in the second, and that gain is counted. One that runs out of steps may have up to 50 meV left. The size correction (after Kumagai and Oba) uses a static permittivity of 16.3 to 17.8 by axis.", "Each charge's spin was chosen at a k-point that splits degenerate levels, and in PBEsol unless another came close there, so a higher one may be the true one. Only the nearest neighbours are listed, so longer bonds may be left out.", "The remaining notes are on the crystal's structure and ground state.", "r²SCAN+rVV10 puts Cu's and Ag's filled d levels too high, so such a compound's gap is typically 0.6 to 1.1 eV too narrow, and can close."], "caution": "Some of these results are doubtful; see the notes after them.", "structure": {"cell": {"a": 7.114, "c": 4.633}, "sites": [["Ag", "2a", 0, 0, 0], ["Y", "2c", 0, 0.5, 0.2001], ["Te", "4e", 0.2026, 0.7026, 0.7129]], "relaxed_in": "r²SCAN+rVV10", "starting_structure": "a calculated one from the Materials Project"}, "values": {"host_band_gap_eV": 1.45, "stable_charges": [0, -1, -2], "further_charges_may_be_stable": true, "transition_levels": [{"charges": "0/-1", "above_valence_band_eV": null, "below_conduction_band_eV": null}, {"charges": "-1/-2", "above_valence_band_eV": null, "below_conduction_band_eV": null}]}, "ground_state": {"method": "r²SCAN+rVV10", "program": "our DFT code", "energy_above_hull_meV_per_atom": 2, "magnetic_order": "none"}, "notes_on_the_results": {"notes": ["VASP then ran HSE06 on three of the defect's structures and on the perfect cell, with the atoms held. Those are the states that were stable in r²SCAN or might become so, with any other spin that lay lowest in PBEsol but that neither of the two could hold, and the hybrid hasn't tested any other charge. The valence-band top is the perfect cell's highest level, moved by r²SCAN's step from its k-point to the true top, and the gap of 1.4 eV is HSE06's by our DFT code. These values leave out spin–orbit coupling, which narrows the ground state's gap by 0.03 eV.", "A carrier is widely spread in the hybrid. In so small a cell its exchange with itself and the size correction then make its level too deep, so that isn't settled. In our tests such acceptors came out 0.15 to 0.35 eV deeper than measured.", "As the Fermi level rises through the gap, the defect's charge goes from 0 to −1, then −2. (0/−1) isn't settled, and came out 0.04 eV above the valence-band top and 1.41 eV below the conduction-band bottom. (−1/−2) isn't settled, and came out 0.10 eV above the valence-band top and 1.34 eV below the conduction-band bottom. No positive state was found to be stable in the gap.", "Counting from the valence-band top, the study from r²SCAN+rVV10's energies, in the same gap, has (0/−1) shallow, about 0.019 eV from the valence-band top by a hydrogen-like model; (−1/−2) shallow, about 0.078 eV from the valence-band top by a hydrogen-like model.", "At a charge of −2, it has 4 Te at 2.77 to 3.16 Å and 2 Ag at 3.03 to 3.07 Å, where Y had 6 Te at 3.02 to 3.13 Å and 4 Ag at 3.68 Å (of which 2 Ag are now 4.35 to 4.43 Å away and 2 Te are now 3.69 to 3.73 Å away), and lies 0.9 Å off the site. At a charge of −1, with one unpaired electron and 41% of the atoms' spin on four Te and one Ag, it has 4 Te at 2.72 to 3.26 Å and 2 Ag at 2.98 to 3.02 Å, where Y had 6 Te at 3.02 to 3.13 Å and 4 Ag at 3.68 Å (of which 2 Ag are now 4.41 to 4.60 Å away and 2 Te are now 3.79 to 3.87 Å away), and lies 1.1 Å off the site. At a charge of 0, with two unpaired electrons and 47% of the atoms' spin on five Te and one Ag, it has 6 Te at 2.96 to 3.06 Å and 4 Ag at 3.65 to 3.80 Å, where Y had 6 Te at 3.02 to 3.13 Å and 4 Ag at 3.68 Å.", "At a charge of 0 and −1 a carrier has a wide orbital, which in so small a cell gains up to 0.09 eV too much by exchange with itself, so it may be bound that much less.", "Where Ag has a partly filled d or f shell, its levels are less sure, since its structures and spins come from semilocal functionals, and a hybrid too can misplace such a shell. No run was made at a positive charge, since the search stops where PBEsol shows no level of the defect's own for more holes, so such a state isn't ruled out.", "The remaining notes are on the crystal's structure and ground state.", "Only estimates put some other structures of this formula higher, so one may still be lower. They rest on stored DFT results in our DFT code's r²SCAN, shifted by a fit to the scale of our DFT code's r²SCAN+rVV10. Only the shift depends on structures that a learned potential relaxed."]}, "run_times": {"this_property": ["Our DFT code, r²SCAN single point, 2 runs (8 atoms): 10 s (48 k-points) and 25 s (160 k-points) on 4 vCPUs.", "Our DFT code, r²SCAN single point with band energies, 5 runs (8 atoms): from 9 s (48 k-points, bands at 6 k-points) to 16 s (48 k-points, bands at 46 k-points) on 4 vCPUs, summing to 64 s.", "Our DFT code, HSE06 single point with band energies (8 atoms, 64 k-points, bands at 2 k-points): 65 s on 16 vCPUs (AMD EPYC).", "Our DFT code, r²SCAN DFPT Γ-point phonons, permittivity and Born charges with their ground state (8 atoms, 90 k-points, further k-points of its own for the field's response): 65 s on 16 vCPUs (AMD EPYC).", "pydefect, finite-size charge corrections, 18 runs: 2 s each on 4 vCPUs, summing to 36 s.", "Its runs, timed or not, include those on the perfect crystal, and the semilocal search for the defect's structures."]}}